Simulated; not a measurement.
{"formula": "Sm2Tc2O7", "space_group": "Fd-3m", "property": "refractive index and optical absorption", "method": {"name": "r²SCAN by independent particles, moved to HSE06's gap, without excitons, local fields, phonons or spin–orbit coupling", "program": "our DFT code", "known_error": "We have no test on magnets or with 4f electrons held in the core, and in our tests on 54 other crystals with direct gaps over 1.2 eV, it missed the refractive index measured below the gap by 3% on average."}, "notes": ["The onsets share the error of HSE06's gap. In our one test on a magnet of a 4d or 5d metal HSE06's gap was about 2 eV wider than the measured one, and in 44 magnetic insulators of 3d metals it missed by 0.7 eV on average.", "The remaining notes are on the crystal's structure and ground state.", "Sm is calculated as trivalent, with its 4f electrons held in the core, so their moment and levels are left out. Its PAW file is pslibrary's, regenerated with an added f projector that was set by agreement with VASP.", "Sm's empty 4f level may really lie below the conduction band, and narrow the gap.", "r²SCAN can choose the wrong magnetic order, or give one to a crystal that really has none."], "caution": "Some of these results are doubtful; see the notes after them.", "values": {"refractive_index_at_long_wavelengths": 2.29, "electronic_permittivity": 5.26, "refractive_index_at_589_nm": 2.4, "abbe_number": 14, "onset_of_direct_absorption_at_1_per_μm_eV": 3.06, "onset_above_band_gap_eV": 0.22, "onset_of_direct_absorption_at_10_per_μm_eV": 3.29, "direct_absorption_at_589_nm_per_μm": 0, "efficiency_of_an_ideal_solar_cell_0.5_μm_thick_by_direct_absorption_percent": 3.8}, "structure": {"origin_choice": 2, "cell": {"a": 10.357}, "sites": [["Sm", "16c", 0, 0, 0], ["Tc", "16d", 0.5, 0.5, 0.5], ["O", "8a", 0.125, 0.125, 0.125], ["O", "48f", 0.4174, 0.125, 0.125]], "relaxed_in": "r²SCAN", "starting_structure": "a calculated one from the Materials Project"}, "ground_state": {"method": "r²SCAN", "program": "our DFT code", "energy_above_hull_meV_per_atom": 0, "magnetic_order_without_4f_moments": "antiferromagnetic"}, "notes_on_the_results": {"notes": ["Every transition is moved up by 1.37 eV, which makes the least direct gap 2.95 eV, as in HSE06. The band gap in HSE06 is 2.84 eV, and without phonons nothing is absorbed between the two.", "The transition across r²SCAN's least direct gap is weak: its Kane energy 2|p|²/m is 0.03 eV, as a mean over polarisations. No transition at that point up to 3.0 eV higher has a mean Kane energy of 1 eV.", "The polarisations' onsets lie close together: their spread, from where one reaches 1 per μm to where all do, is 0.02 eV.", "Up to 10 eV, the mean ε₂, smoothed, has peaks of 4.0 at 4.0 eV, 5.2 at 6.0 eV and 6.7 at 8.5 eV.", "Sunlight (AM1.5G) offers 2.8 mA/cm² above the band gap of 2.84 eV, of which a film 500 nm thick on a mirror, with no reflection at its front, absorbs 1.6 by direct transitions. With only the radiative loss of a perfect absorber with that gap, a film's efficiency would be 3.8%.", "In a magnet one shift for all transitions is crude, and those within an ion's own shell, which colour many such crystals, are missing. Its magnetic order, with its orbitals, has less symmetry than the given structure, and so adds to any difference between polarisations. Domains, or warmth, would average that part out. The 4f electrons of Sm are held in the core, so every transition from or to them is missing, and the real crystal can absorb light below these onsets.", "The order of its spins splits polarisations that the given structure makes alike, so the spread of the onsets is unsure, and the birefringence may owe something to that order.", "The remaining notes are on the crystal's structure and ground state.", "In its magnetic order, a distortion shifts atoms by up to 0.02 Å, which is averaged out in the structure that is given.", "Without a U, the gap in r²SCAN of a compound with moments on an open d shell can be several times too narrow."]}, "run_times": {"this_property": ["Our DFT code, HSE06 single point with band energies (44 atoms, 18 k-points, bands at 5 k-points, spin-polarised): 12 min on 32 vCPUs (AMD EPYC).", "Our DFT code, r²SCAN single point with independent-particle optics, 2 runs (44 atoms, 72 k-points, spin-polarised): 69 s (1 k-point for the optics, 141 empty bands) and 28 min (203 empty bands) on 16 vCPUs (AMD EPYC).", "Together these used 14 vCPU-hours."]}}